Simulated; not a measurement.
{"formula": "ZrMo3", "space_group": "P4/mmm", "property": "Bader charges", "method": {"name": "r²SCAN, with Bader's analysis of the density", "program": "our DFT code", "known_error": "In our tests on over 100 crystals, our DFT code's and VASP's mean charges of an element differed by 0.01 e in the median, and by about 0.3 e at most, in perchlorates, where our DFT code's match a calculation with all the electrons."}, "notes": ["Sites are numbered by element in the order of the structure's list, and are given only where an element's atoms differ by 0.05 e or more.", "A Bader charge is not an oxidation state: in a salt it's usually smaller, and in an alloy it also counts how the atoms share the space.", "Our own script averages the atoms' charges, and gives any maximum of the density on a bond between two like atoms of a non-metal or metalloid to those atoms.", "Electrons between the atoms, as in an electride, count as an atom's unless the density has a maximum there."], "structure": {"cell": {"a": 3.215, "c": 6.574}, "sites": [["Zr", "1a", 0, 0, 0], ["Mo", "1b", 0, 0, 0.5], ["Mo", "2h", 0.5, 0.5, 0.2676]], "relaxed_in": "r²SCAN", "starting_structure": "a calculated one from the Alexandria database"}, "values": {"mean_charges_e": {"Zr": 1.1, "Mo": -0.37}, "charges_of_unlike_sites_e": {"Mo1": -0.03, "Mo2": -0.54}, "mean_basin_volumes_Å3": {"Zr": 14.2, "Mo": 17.9}}, "ground_state": {"method": "r²SCAN", "program": "our DFT code", "energy_above_hull_meV_per_atom": 103, "magnetic_order": "none"}, "run_times": {"this_property": ["Our DFT code, r²SCAN single point with Bader charges (4 atoms, 3,150 k-points): 17 s on 4 vCPUs (AMD EPYC)."]}}